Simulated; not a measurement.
{"formula": "ScMg2Rh", "space_group": "I4/mmm", "property": "surface energy and work function", "of": {"face": "(1 0 3)", "terminations": ["Mg, with Mg at 0.22 Å and Mg at 0.44 Å beneath it as cut", "Rh, with Sc at 0.71 Å beneath it as cut"]}, "method": {"name": "r²SCAN on a slab", "program": "dft", "known_error": "In our r²SCAN tests, work functions were 0.2 eV too low on average and up to 0.7 (37 faces of 16 crystals), and five elements' mean surface energies within 21% of measurement; compounds' are untested."}, "notes": ["The surface stress is rough: in our test on one face of a metal, it went from 0.8 to 1.9 N/m with the mesh and the thickness.", "The cut breaks 19.6 Sc–Mg (3.09 to 3.24 Å), 13.1 Mg–Mg (3.16 to 3.18 Å), 8.7 Mg–Rh (2.76 Å), 4.4 Rh–Rh (3.18 Å) and 4.4 Sc–Rh (2.69 Å) bonds per nm², for the two new faces together.", "The slab's two sides differ, so its energy and stress are their means, and any pair of numbers is in the order of the terminations.", "The slab is bare and stoichiometric. A learned potential (PET-OMat) chose its cut and starting positions, from which r²SCAN relaxed it, with its middle held. A reconstruction may have been missed, and no other thickness was tried."], "structure": {"cell": {"a": 4.494, "c": 15.293}, "sites": [["Sc", "4e", 0, 0, 0.153], ["Mg", "4c", 0, 0.5, 0], ["Mg", "4e", 0, 0, 0.3551], ["Rh", "4d", 0, 0.5, 0.25]], "relaxed_in": "r²SCAN", "starting_structure": "a calculated one from the Alexandria database", "slab": {"atoms": 32, "thickness_A": 13.5, "surface_cell": {"a": 4.49, "b": 10.44, "gamma": 102.4}}}, "values": {"mean_surface_energy_J_per_m2": 1.33, "work_function_eV": [3.4, 3.65], "mean_tensile_surface_stress_averaged_over_directions_N_per_m": 0.6, "outer_atoms_move_out_from_slab_middle_A": [{"Mg": 0.01}, {"Rh": -0.35}]}, "ground_state": {"method": "r²SCAN", "program": "dft", "energy_above_hull_meV_per_atom": 50, "magnetic_order": "none"}, "notes_on_the_results": {"notes": ["Another cut of this face gives 1.36 J/m², as the mean of its two sides."]}, "run_times": {"this_property": ["The learned potential PET-OMat, first guess at the structure, which DFT may not use (8 atoms): 6 s on 4 vCPUs (AMD EPYC).", "The learned potential PET-OMat, screening and relaxations of candidate slabs, 3 runs (at most 112 atoms): from 30 s (1 face) to 4.2 min (14 faces) on 16 vCPUs, summing to 5.5 min.", "r²SCAN relaxation in a fixed cell, 5 runs (cell with vacuum): from 31 s (16 atoms, 81 k-points, 4 steps) to 2.9 min (32 atoms, 36 k-points, 6 steps) on 16 vCPUs, summing to 7.9 min.", "r²SCAN single point, 6 runs: from 20 s (16 atoms, 832 k-points) to 1.9 min (32 atoms, 78 k-points, cell with vacuum) on 16 vCPUs, summing to 6.9 min.", "r²SCAN single point, 3 runs (8 atoms): from 75 s (1,521 k-points) to 2.0 min (1,456 k-points) on 4 vCPUs (Intel Xeon), summing to 4.6 min.", "Together these used 5.7 vCPU-hours.", "These runs were for 5 cuts of its faces together."]}}